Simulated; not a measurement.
{"formula": "Na3AuS2", "space_group": "R-3c", "property": "electronic permittivity and Born charges", "method": {"name": "HSE06 perturbation theory, with the ions held, on the structure from r²SCAN", "program": "dft", "known_error": "In our tests of HSE06 on 19 crystals without moments, the electronic permittivity was typically 2% from the measured one, and at worst 35% too low."}, "notes": ["The indices and the reflectance, at normal incidence, hold well below the gap and above the vibrations, and the polarisability is by Clausius and Mossotti's relation. A single permittivity is a mean over directions, and the single index and the reflectance follow from the mean electronic permittivity. The principal indices are listed lowest first, and the birefringence is their spread.", "Tensors have x along a and y in the plane of a and b, and a Born tensor is that of the atom at its site's listed position, with a row for each direction of the field.", "The structure's stability wasn't tested in HSE06.", "The values leave out spin–orbit coupling.", "The remaining notes are on the crystal's structure and ground state.", "The gap in r²SCAN is typically 20 to 30% too narrow, by our tests."], "values": {"electronic_permittivity": 3.87, "refractive_index": 1.97, "principal_refractive_indices": [1.837, 1.837, 2.205], "birefringence": 0.368, "reflectance_below_the_gap": 0.106, "electronic_polarisability_Å3_per_formula_unit": 16.2, "electronic_permittivity_tensor": [[3.38, 0, 0], [0, 3.38, 0], [0, 0, 4.86]], "born_charges_e": [{"site": "Na", "mean": 1.11, "tensor": [[1.15, 0, 0], [0, 1.09, 0.05], [0, 0.14, 1.09]]}, {"site": "Au", "mean": 0.2, "tensor": [[-0.47, 0, 0], [0, -0.47, 0], [0, 0, 1.54]]}, {"site": "S", "mean": -1.77, "tensor": [[-1.45, 0, 0], [0, -1.45, 0], [0, 0, -2.41]]}]}, "structure": {"cell": {"a": 7.591, "c": 16.68}, "sites": [["Na", "18e", 0.2837, 0, 0.25], ["Au", "6b", 0, 0, 0], ["S", "12c", 0, 0, 0.1384]], "relaxed_in": "r²SCAN", "starting_structure": "a measured one from the Crystallography Open Database"}, "ground_state": {"method": "r²SCAN", "program": "dft", "energy_above_hull_meV_per_atom": 0, "magnetic_order": "none"}, "run_times": {"this_property": ["HSE06 single point (12 atoms, 2×2×2 k-mesh): 9 s on 16 vCPUs (AMD EPYC).", "HSE06 DFPT permittivity and Born charges with their ground state (12 atoms, 2×2×2 k-mesh, further k-points of its own for the field's response): 77 s on 16 vCPUs (AMD EPYC).", "Together these used 23 vCPU-minutes."]}}